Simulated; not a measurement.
{"formula": "VRh4Zn3", "space_group": "Pmmm", "property": "magnetic moments under pressure", "method": {"name": "r²SCAN, from cells of slightly less and more volume with the shape and atoms relaxed, at 0 K", "program": "dft", "known_error": "In our tests of r²SCAN on three strongly magnetic metals, the net moment's fall with pressure was within 12% of the measured one in two of them, but three times too small in YFe₂, and in 29 crystals whose d ln m/d ln V was 1 or more, another meta-GGA found no magnetic order in half, and typically differed by a factor of two in the rest."}, "caution": "The crystal's structure or ground state is in some doubt; see the notes after the results.", "values": {"log_moment_slope_with_log_volume": 3.3, "hydrostatic_bulk_modulus_GPa": 202}, "structure": {"cell": {"a": 3.07, "b": 4.206, "c": 8.289}, "sites": [["V", "1a", 0, 0, 0], ["Rh", "1f", 0.5, 0.5, 0], ["Rh", "1h", 0.5, 0.5, 0.5], ["Rh", "2s", 0.5, 0, 0.2369], ["Zn", "1c", 0, 0, 0.5], ["Zn", "2r", 0, 0.5, 0.2527]], "relaxed_in": "r²SCAN", "starting_structure": "a calculated one from the Alexandria database"}, "ground_state": {"method": "r²SCAN", "program": "dft", "energy_above_hull_meV_per_atom": 24, "magnetic_order": "ferromagnetic", "kind_of_order_is_decided_in_this_method": false}, "notes_on_the_results": {"notes": ["With 2% less and more volume (steps of 0.02 in ln V), and the shape and atoms relaxed, in the same magnetic order, the pressure changes by +4.26 and −3.83 GPa, which is a bulk modulus of 202 GPa. Each 1% of volume changes a by 0.33%, b by 0.35% and c by 0.32%.", "The integral of the spin density's size, which is 0.07 μB per atom, changes by −7.03% when squeezed and by +6.17% when stretched, so d ln m/d ln V is 3.30. The net moment changes by −0.010 and +0.004 μB per formula unit.", "The remaining notes are on the crystal's structure and ground state.", "Another structure of this formula, one built by analogy with a form of ScRh₄Zn₃, in space group R-3m, lies 22 meV per atom below the crystal.", "The magnetic order is undecided, since the lowest states are too close to rank with confidence. DFT often gives a metal weak moments that the real one lacks, so this one's may not be real."]}, "run_times": {"this_property": ["r²SCAN relaxation in a fixed cell, 6 runs (8 atoms, 800 k-points, spin-polarised): from 18 s (3 steps) to 38 s (4 steps) on 16 vCPUs (AMD EPYC), summing to 2.7 min."]}}